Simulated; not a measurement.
{"formula": "MgH2", "space_group": "Pbcn", "property": "refractive index and optical absorption", "method": {"name": "r²SCAN by independent particles, moved to HSE06's gap, without excitons, local fields, phonons or spin–orbit coupling", "program": "dft", "known_error": "In our tests on 54 crystals with direct gaps over 1.2 eV, it missed the refractive index measured below the gap by 3% on average, while Abbe numbers were about a quarter too high, and absorption near the edge was often only half the measured."}, "notes": ["The remaining notes are on the crystal's structure and ground state.", "The gap in r²SCAN is typically 20 to 30% too narrow, by our tests."], "values": {"refractive_index_at_long_wavelengths": 1.87, "electronic_permittivity": 3.5, "refractive_index_at_589_nm": 1.92, "refractive_index_at_589_nm_by_polarisation": {"along a": 1.91, "along b": 1.93, "along c": 1.93}, "birefringence_at_long_wavelengths": 0.017, "birefringence_at_589_nm": 0.019, "abbe_number": 25, "onset_of_direct_absorption_at_1_per_μm_eV": 5.48, "onset_above_band_gap_eV": 0.75, "onset_of_direct_absorption_at_10_per_μm_eV": 5.93, "direct_absorption_at_589_nm_per_μm": 0, "efficiency_of_an_ideal_solar_cell_0.5_μm_thick_by_direct_absorption_percent": 0.0}, "measured": ["Measured on MgH2 (alpha, rutile type, P42/mnm): refractive index 1.96 (at 589.3 nm, along c, optical measurement).", "Measured on MgH2 (alpha, rutile type, P42/mnm): refractive index 1.95 (at 589.3 nm, in the basal plane, optical measurement).", "Measured on MgH2 (P42/mnm): refractive index 1.95 (at 589 nm, middle principal value)."], "structure": {"cell": {"a": 4.475, "b": 5.403, "c": 4.904}, "sites": [["Mg", "4c", 0, 0.1658, 0.25], ["H", "8d", 0.228, 0.11, 0.5804]], "relaxed_in": "r²SCAN", "starting_structure": "a calculated one from the Materials Project"}, "ground_state": {"method": "r²SCAN", "program": "dft", "energy_above_hull_meV_per_atom": 0, "magnetic_order": "none"}, "notes_on_the_results": {"notes": ["Every transition is moved up by 0.45 eV, which makes the least direct gap 4.88 eV, as in HSE06. The band gap in HSE06 is 4.73 eV, and without phonons nothing is absorbed between the two.", "The transition across r²SCAN's least direct gap, at Γ, is forbidden or nearly so: its Kane energy 2|p|²/m is under 0.01 eV. The first transition at that point whose mean Kane energy is 1 eV or more lies 1.86 eV higher.", "Direct absorption that is under 1 per μm, but can still matter in a thick piece, begins at the least direct gap of 4.88 eV.", "Some polarisation reaches 1 per μm at 5.36 eV, and at 5.85 eV all of them do, a spread of 0.50 eV. By axis, it is first reached at 5.36 eV along a, 5.85 eV along b and 5.50 eV along c.", "Up to 12 eV, the mean ε₂, smoothed by 0.1 eV, has a peak of 11 at 7.1 eV.", "The onsets share the error of HSE06's gap. In our tests on crystals other than halides to which it gave 4 to 6 eV, HSE06 missed 14 measured band gaps by 0.4 eV on average, nearly always too narrow, and 28 edges of absorption by as much, either way.", "The remaining notes are on the crystal's structure and ground state.", "The crystal's relaxation began in space group Pca2_1 with 12 atoms in the primitive cell, and ended within 0.03 Å of the higher symmetry of space group Pbcn."]}, "run_times": {"this_property": ["HSE06 single point with band energies (12 atoms, 54 k-points, bands at 6 k-points): 7 s on 16 vCPUs (AMD EPYC).", "r²SCAN single point with independent-particle optics (12 atoms, 150 k-points, 75-point k-mesh for the optics, 54 bands, k·p interpolation between the k-points): 50 s on 4 vCPUs (AMD EPYC).", "r²SCAN single point with independent-particle optics (12 atoms, 150 k-points, 1 k-point for the optics, 19 empty bands): 9 s on 4 vCPUs (AMD EPYC).", "Together these used 5.8 vCPU-minutes."]}}